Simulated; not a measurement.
{"series": "Capture at the (+2/+1) level of Cu_i in α-quartz SiO₂, alone and with a neighbouring defect", "what_changes": "the neighbour", "about": "These values are gathered from the members' own records, and the series may have further members that aren't given here. A pair of members is compared in the methods that have both. The methods disagree on it if two put it in opposite orders, each by more than any stated margin, and it's otherwise too close to tell if one is within that margin. Signs are counted likewise. A percentage is null where the mean size is within the margin. Agreement between methods doesn't show that they're right.", "quantities": [{"quantity": "the level above the valence band, in eV", "methods_and_checks": ["DFT, in supercells of 120 to 224 sites, with the screened hybrid HSE06, r²SCAN with 1/ε∞ of exact exchange (DD-r²SCAN), the middle-range hybrid HISS and plain r²SCAN. Each has its own band edges and its own curves, along the line between the two charges' minima. A small v is a vacancy. HSE06's levels passed their lab check, missing 55 measured ones, mostly in Si, Ge and GaN, by 0.13 eV on average (10% of the gap), while HISS's and r²SCAN's failed it. HSE06's differences within a host missed by 0.14 eV, nearly their own mean size, its only three in oxides were about 0.4 eV too shallow, and no gate oxide or silicon nitride was checked."], "members": [{"member": "Cu_i", "note": "Its own record has further notes.", "HSE06": 1.44, "r²SCAN": 0.59}, {"member": "C_O–Cu_i", "note": "Its own record has further notes.", "HSE06": 0.98, "DD-r²SCAN": 2.87, "HISS": 1.6, "r²SCAN": 0.29}, {"member": "N_O–Cu_i", "note": "Its own record has further notes. It's outside the gap in r²SCAN.", "HSE06": 0.71, "DD-r²SCAN": 2.47}, {"member": "Mg_Si–Cu_i", "note": "Its own record has further notes. It's outside the gap in r²SCAN. The search for starts, in HSE06 or r²SCAN, met a state well under its own lowest Mg_Si–Cu_i(+1), at this charge or another, in which the host had rearranged further or another defect had formed. That state wasn't taken as a start.", "HSE06": 0.39, "DD-r²SCAN": 2.12, "HISS": 0.99, "r²SCAN": -0.43}, {"member": "Ge_Si–Cu_i", "note": "Its own record has further notes.", "HSE06": 1.54, "r²SCAN": 0.7}, {"member": "Zr_Si–Cu_i", "note": "Its own record has further notes.", "HSE06": 1.54, "DD-r²SCAN": 3.62, "HISS": 2.15, "r²SCAN": 0.7}, {"member": "Sn_Si–Cu_i", "note": "Its own record has further notes.", "HSE06": 1.66, "DD-r²SCAN": 3.69, "HISS": 2.21}, {"member": "Hf_Si–Cu_i", "note": "Its own record has further notes.", "HSE06": 1.48, "DD-r²SCAN": 3.56, "HISS": 2.08, "r²SCAN": 0.64}]}, {"quantity": "the mean of the two charges' relaxation energies, in eV", "methods_and_checks": ["DFT, in supercells of 120 to 224 sites, with the screened hybrid HSE06, r²SCAN with 1/ε∞ of exact exchange (DD-r²SCAN), the middle-range hybrid HISS and plain r²SCAN. Each has its own band edges and its own curves, along the line between the two charges' minima. A small v is a vacancy. These missed their lab check: 20 in HSE06, mostly in GaN, were too large by 0.17 eV on average (53% of their mean), as an offset and not a factor, though changes within a host were good to 28%."], "members": [{"member": "Cu_i", "note": "Its own record has further notes. r²SCAN's rests on an extended curve.", "HSE06": 1.26, "r²SCAN": 1.14}, {"member": "C_O–Cu_i", "note": "Its own record has further notes.", "HSE06": 1.12, "DD-r²SCAN": 1.37, "r²SCAN": 0.96}, {"member": "N_O–Cu_i", "note": "Its own record has further notes.", "HSE06": 1.22, "DD-r²SCAN": 1.39, "HISS": 1.34}, {"member": "Mg_Si–Cu_i", "note": "Its own record has further notes. HSE06's and r²SCAN's rest on an extended curve.", "HSE06": 1.15, "DD-r²SCAN": 1.55, "HISS": 1.5, "r²SCAN": 0.63}, {"member": "Ge_Si–Cu_i", "note": "Its own record has further notes. r²SCAN's rests on an extended curve.", "r²SCAN": 1.17}, {"member": "Zr_Si–Cu_i", "note": "Its own record has further notes. r²SCAN's rests on an extended curve.", "HSE06": 1.44, "DD-r²SCAN": 1.52, "HISS": 1.53, "r²SCAN": 1.31}, {"member": "Sn_Si–Cu_i", "note": "Its own record has further notes.", "HSE06": 1.33, "DD-r²SCAN": 1.43, "HISS": 1.42}, {"member": "Hf_Si–Cu_i", "note": "Its own record has further notes. r²SCAN's rests on an extended curve.", "HSE06": 1.41, "DD-r²SCAN": 1.5, "HISS": 1.5, "r²SCAN": 1.25}]}, {"quantity": "the classical barrier to capturing a hole, in eV, where the level is in the gap and the curves give one under 2.5", "methods_and_checks": ["DFT, in supercells of 120 to 224 sites, with the screened hybrid HSE06, r²SCAN with 1/ε∞ of exact exchange (DD-r²SCAN), the middle-range hybrid HISS and plain r²SCAN. Each has its own band edges and its own curves, along the line between the two charges' minima. A small v is a vacancy. These missed their lab check: half of 16 in HSE06 were 0.12 to 2.3 eV where the measured activation energy is under 0.09, so a high one doesn't show that the real capture is slow."], "members": [{"member": "Cu_i", "note": "Its own record has further notes. r²SCAN's rests on an extended curve.", "HSE06": 0.01, "r²SCAN": 0.06}, {"member": "C_O–Cu_i", "note": "Its own record has further notes. DD-r²SCAN's rests on an extended curve.", "HSE06": 0.01, "HISS": 0.04}, {"member": "N_O–Cu_i", "note": "Its own record has further notes.", "HSE06": 0.05, "HISS": 0.0}, {"member": "Mg_Si–Cu_i", "note": "Its own record has further notes.", "DD-r²SCAN": 0.08, "HISS": 0.04}, {"member": "Ge_Si–Cu_i", "note": "Its own record has further notes. r²SCAN's rests on an extended curve.", "HSE06": 0.02, "r²SCAN": 0.05}, {"member": "Zr_Si–Cu_i", "note": "Its own record has further notes. DD-r²SCAN's rests on an extended curve.", "HSE06": 0.01, "r²SCAN": 0.08}, {"member": "Sn_Si–Cu_i", "note": "Its own record has further notes. HSE06's, DD-r²SCAN's and HISS's rest on an extended curve.", "HSE06": 0.03}, {"member": "Hf_Si–Cu_i", "note": "Its own record has further notes. DD-r²SCAN's rests on an extended curve.", "HSE06": 0.01, "r²SCAN": 0.09}]}]}